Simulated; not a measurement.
{"formula": "PbAc2NiO6", "space_group": "C2/m", "property": "magnetic ordering temperature, exchange couplings and magnons", "method": {"name": "r²SCAN+U (U = 2.4 eV on Ni) fit to collinear orders' energies, with a classical Monte Carlo", "program": "The DFT code and UppASD 6.0.2", "known_error": "On oxides and fluorides with a U it was mostly too low, and came within a quarter of the measured ordering temperature for 7 of 9 in our first test but only 1 of 11 in a second, where it gave 0.1 to 2 times the measured one, and it was far too high for a ferromagnetic iodide."}, "notes": ["The couplings are from the energies of collinear orders, with the relaxed crystal held. 18 runs were made, in cells of up to 40 atoms. The k-meshes have 16 to 36 points.", "The magnons are from linear spin-wave theory without anisotropy.", "The Curie–Weiss temperature is much rougher than an ordering temperature, and can have the wrong sign where couplings compete.", "A coupling's neighbours are the number of such pairs that an atom of its first site has, on average.", "With the same couplings, quantum spins S would have mean-field and Curie–Weiss temperatures (S + 1)/S times as large as these classical ones.", "With a U the couplings and magnons may still be too strong. Classical spins order too low, which can hide that in the temperature.", "The values leave out spin–orbit coupling.", "The remaining notes are on the crystal's structure and ground state.", "In our tests on oxides of divalent Mn or Ni, the gap in r²SCAN with a U was mostly too narrow, by up to 1.8 eV.", "r²SCAN+U can choose the wrong magnetic order, or give one to a crystal that really has none."], "caution": "Some of these results are doubtful; see the notes after them.", "structure": {"cell": {"a": 10.094, "b": 5.79, "c": 5.903, "beta": 124.93}, "sites": [["Pb", "2a", 0, 0, 0], ["Ni", "2d", 0, 0.5, 0.5], ["Ac", "4i", 0.2474, 0, 0.7354], ["O", "4i", 0.2544, 0, 0.1635], ["O", "8j", 0.0528, 0.2549, 0.309]], "relaxed_in": "r²SCAN+U (U = 2.4 eV on Ni)", "starting_structure": "a calculated one from the Alexandria database"}, "values": {"neel_temperature_K": 35, "mean_field_temperature_K": 60, "curie_weiss_temperature_K": -109, "model_keeps_the_order": true, "magnon_bandwidth_meV": 24, "fastest_magnon_speed_km_per_s": 15, "slowest_magnon_speed_km_per_s": 5.0, "mean_spins_with_what_they_induce_μB": {"Ni": 2.0}, "chief_couplings": [{"pair": "Ni–Ni", "distance_Å": 5.79, "neighbours": 2, "spins": "opposed", "J_meV": -4.29}, {"pair": "Ni–Ni", "distance_Å": 5.82, "neighbours": 4, "spins": "half opposed", "J_meV": -2.33}, {"pair": "Ni–Ni", "distance_Å": 5.88, "neighbours": 4, "spins": "half opposed", "J_meV": -2.17}, {"pair": "Ni–Ni", "distance_Å": 5.9, "neighbours": 2, "spins": "opposed", "J_meV": -2.16}, {"pair": "Ni–Ni", "distance_Å": 8.27, "neighbours": 4, "spins": "parallel", "J_meV": 0.48}, {"pair": "Ni–Ni", "distance_Å": 8.27, "neighbours": 2, "spins": "parallel", "J_meV": 0.36}]}, "ground_state": {"method": "r²SCAN+U", "program": "dft", "energy_above_hull_meV_per_atom": 26, "magnetic_order": "antiferromagnetic"}, "notes_on_the_results": {"notes": ["They are fitted to E = −Σ J e·e over pairs of unit vectors, so a positive J favours parallel spins. There are 6 couplings, out to 8.3 Å, which take in those of longer bonds. The fit misses the energies by 0.08 meV per spin, where those energies span 22 meV per spin.", "All of one atom's couplings add up to: Ni +15.5 meV. In such a sum each counts as positive where it favours this order. In the model, parallel spins lie 22 meV per spin above this order, with the structure held.", "In the model this order is stable against every small turn, so no spiral, canting or other order lies lower.", "Couplings that oppose this order cancel 37% of those that favour it. The Monte Carlo's figure is sensitive to errors in that share."]}, "run_times": {"this_property": ["r²SCAN+U single point, 12 runs (spin-polarised): from 29 s (20 atoms, 32 k-points) to 94 s (40 atoms, 16 k-points) on 16 vCPUs (Intel Xeon), summing to 12 min.", "r²SCAN+U single point, 6 runs (20 atoms, spin-polarised): from 59 s (36 k-points) to 91 s (32 k-points) on 4 vCPUs (Intel Xeon), summing to 7.5 min.", "UppASD, classical Heisenberg Monte Carlo temperature scan with the model's ground state and spin waves (2 spins and 18 couplings per cell, supercells of some thousands of spins): 25 s on 16 vCPUs (AMD EPYC).", "Together these used 3.7 vCPU-hours."]}}